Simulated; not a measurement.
{"series": "on α-cristobalite SiO₂(101) with 4.9 single silanols per nm²: first a precursor of Zr binds at O–H and loses NMe₂ as HNMe₂; and in this step the grafted group loses NMe₂ as HNMe₂ to another O–H", "what_changes": "the rest of the precursor", "about": "These values are gathered from the members' own records, and the series may have further members that aren't given here. A pair of members is compared in the methods that have both. The methods disagree on it if two put it in opposite orders, each by more than any stated margin, and it's otherwise too close to tell if one is within that margin. Signs are counted likewise. A percentage is null where the mean size is within the margin. Agreement between methods doesn't show that they're right.", "quantities": [{"quantity": "the barrier from the lowest earlier minimum on the surface to the saddle, in eV", "methods_and_checks": ["Plane-wave PAW DFT on slabs in VASP 6.6.1, with no zero-point terms. A learned potential proposed the structures, r²SCAN+rVV10 converged them, and any other method is a single point on those. This sort of step missed our check against measurements. Against 4 measured apparent activation energies, of silanes with silica's OH and of water with Al–CH₃, with zero-point terms added, r²SCAN+rVV10 was off by 0.27 eV on average (31% of their mean size), and too low in 2. On the same structures the error was 0.26 eV (30%) in HSE06-D3(BJ), 0.28 eV (33%) in rev-vdW-DF2, 0.48 eV (56%) in RPBE. Of 5 differences over 0.3 eV between those cases, r²SCAN+rVV10 had the right sign in 3, and was off by 0.45 eV (55%) on average. One reference was measured in supercritical CO₂, and one is our slope through two measured rates. No barrier of a metal precursor, or on a nitride, was checked. As a rough test of energies, one molecule's ligand exchanges in r²SCAN+rVV10 released this share of a whole cycle's measured heat, which includes the film's condensation: 72% for Al₂O₃. These checks, and any counts of repeated searches, are from calculations in our DFT code, another code. On our DFT code's structures for 81 cases, VASP's barriers and energies differed from that code's by a mean 0.016 eV in r²SCAN+rVV10 (1.4% of their mean size), by 0.009 eV or less in HSE06-D3(BJ) and RPBE (under 1%), and by 0.031 eV in rev-vdW-DF2 (3%). In the 38 quickest of 64 cases that were repeated whole, r²SCAN+rVV10's values differed by a median 0.013 eV (1%). But three of those searches ended with another path or site, and had values up to fourfold, or 1.5 eV, apart. RPBE has no dispersion term, so can put a state that dispersion binds, as it does a large adsorbed molecule, far too high. The methods' agreement is therefore also counted without it. A value “on a cluster” is a hybrid's on the slab, corrected to the named method on a cluster that is cut from it, and so isn't independent of that hybrid's."], "members": [{"member": "Zr(NMe₂)₄", "note": "Its own record lists a doubt. It counts from a metastable form of the surface, which other members may not.", "r²SCAN+rVV10": 0.02, "HSE06-D3(BJ)": 0.04, "rev-vdW-DF2": 0.0, "RPBE": 0.03, "ωB97M-V on a cluster": 0.09}, {"member": "ZrCp(NMe₂)₃", "r²SCAN+rVV10": 0.1, "HSE06-D3(BJ)": 0.18, "rev-vdW-DF2": 0.13, "RPBE": 0.42, "ωB97M-V on a cluster": 0.19}], "agreement": {"margin": 0.03, "all methods but RPBE and ωB97M-V on a cluster": {"on_each_member's_sign": {"agree": 1, "disagree": 0, "too_close_to_tell": 1}, "on_each_pair's_order": {"agree": 1, "disagree": 0}}, "all methods": {"on_each_member's_sign": {"agree": 1, "disagree": 0, "too_close_to_tell": 1}, "on_each_pair's_order": {"agree": 1, "disagree": 0}}, "HSE06-D3(BJ) against r²SCAN+rVV10": {"on_each_member's_sign": {"agree": 1, "disagree": 0, "too_close_to_tell": 1}, "on_each_pair's_order": {"agree": 1, "disagree": 0}, "mean_difference": 0.05, "mean_absolute_difference_as_percent_of_the_mean_size": 83.3, "mean_absolute_difference_in_changes_between_members_as_percent_of_their_mean_size": 75.0}, "rev-vdW-DF2 against r²SCAN+rVV10": {"on_each_member's_sign": {"agree": 1, "disagree": 0, "too_close_to_tell": 1}, "on_each_pair's_order": {"agree": 1, "disagree": 0}, "mean_difference": 0.005, "mean_absolute_difference_as_percent_of_the_mean_size": 41.7, "mean_absolute_difference_in_changes_between_members_as_percent_of_their_mean_size": 62.5}, "RPBE against r²SCAN+rVV10": {"on_each_member's_sign": {"agree": 1, "disagree": 0, "too_close_to_tell": 1}, "on_each_pair's_order": {"agree": 1, "disagree": 0}, "mean_difference": 0.165, "mean_absolute_difference_as_percent_of_the_mean_size": 275.0, "mean_absolute_difference_in_changes_between_members_as_percent_of_their_mean_size": 387.5}, "ωB97M-V on a cluster against r²SCAN+rVV10": {"on_each_member's_sign": {"agree": 1, "disagree": 0, "too_close_to_tell": 1}, "on_each_pair's_order": {"agree": 1, "disagree": 0}, "mean_difference": 0.08, "mean_absolute_difference_as_percent_of_the_mean_size": 133.3, "mean_absolute_difference_in_changes_between_members_as_percent_of_their_mean_size": 25.0}}}, {"quantity": "the largest rise on the whole way from the reactants to the products, any desorption included, in eV", "methods_and_checks": ["Plane-wave PAW DFT on slabs in VASP 6.6.1, with no zero-point terms. A learned potential proposed the structures, r²SCAN+rVV10 converged them, and any other method is a single point on those. This sort of step missed our check against measurements. Against 4 measured apparent activation energies, of silanes with silica's OH and of water with Al–CH₃, with zero-point terms added, r²SCAN+rVV10 was off by 0.27 eV on average (31% of their mean size), and too low in 2. On the same structures the error was 0.26 eV (30%) in HSE06-D3(BJ), 0.28 eV (33%) in rev-vdW-DF2, 0.48 eV (56%) in RPBE. Of 5 differences over 0.3 eV between those cases, r²SCAN+rVV10 had the right sign in 3, and was off by 0.45 eV (55%) on average. One reference was measured in supercritical CO₂, and one is our slope through two measured rates. No barrier of a metal precursor, or on a nitride, was checked. As a rough test of energies, one molecule's ligand exchanges in r²SCAN+rVV10 released this share of a whole cycle's measured heat, which includes the film's condensation: 72% for Al₂O₃. These checks, and any counts of repeated searches, are from calculations in our DFT code, another code. On our DFT code's structures for 81 cases, VASP's barriers and energies differed from that code's by a mean 0.016 eV in r²SCAN+rVV10 (1.4% of their mean size), by 0.009 eV or less in HSE06-D3(BJ) and RPBE (under 1%), and by 0.031 eV in rev-vdW-DF2 (3%). In the 38 quickest of 64 cases that were repeated whole, r²SCAN+rVV10's values differed by a median 0.013 eV (1%). But three of those searches ended with another path or site, and had values up to fourfold, or 1.5 eV, apart. RPBE has no dispersion term, so can put a state that dispersion binds, as it does a large adsorbed molecule, far too high. The methods' agreement is therefore also counted without it. A value “on a cluster” is a hybrid's on the slab, corrected to the named method on a cluster that is cut from it, and so isn't independent of that hybrid's."], "members": [{"member": "Zr(NMe₂)₄", "note": "Its own record lists a doubt. It counts from a metastable form of the surface, which other members may not.", "r²SCAN+rVV10": 0.96, "HSE06-D3(BJ)": 0.83, "rev-vdW-DF2": 0.87, "RPBE": 0.03, "ωB97M-V on a cluster": 0.88}, {"member": "ZrCp(NMe₂)₃", "r²SCAN+rVV10": 0.73, "HSE06-D3(BJ)": 0.63, "rev-vdW-DF2": 0.67, "RPBE": 0.42, "ωB97M-V on a cluster": 0.73}], "agreement": {"margin": 0.03, "all methods but RPBE and ωB97M-V on a cluster": {"on_each_member's_sign": {"agree": 2, "disagree": 0}, "on_each_pair's_order": {"agree": 1, "disagree": 0}}, "all methods": {"on_each_member's_sign": {"agree": 1, "disagree": 0, "too_close_to_tell": 1}, "on_each_pair's_order": {"agree": 0, "disagree": 1}}, "HSE06-D3(BJ) against r²SCAN+rVV10": {"on_each_member's_sign": {"agree": 2, "disagree": 0}, "on_each_pair's_order": {"agree": 1, "disagree": 0}, "mean_difference": -0.115, "mean_absolute_difference_as_percent_of_the_mean_size": 13.6, "mean_absolute_difference_in_changes_between_members_as_percent_of_their_mean_size": 13.0}, "rev-vdW-DF2 against r²SCAN+rVV10": {"on_each_member's_sign": {"agree": 2, "disagree": 0}, "on_each_pair's_order": {"agree": 1, "disagree": 0}, "mean_difference": -0.075, "mean_absolute_difference_as_percent_of_the_mean_size": 8.9, "mean_absolute_difference_in_changes_between_members_as_percent_of_their_mean_size": 13.0}, "RPBE against r²SCAN+rVV10": {"on_each_member's_sign": {"agree": 1, "disagree": 0, "too_close_to_tell": 1}, "on_each_pair's_order": {"agree": 0, "disagree": 1}, "mean_difference": -0.62, "mean_absolute_difference_as_percent_of_the_mean_size": 73.4, "mean_absolute_difference_in_changes_between_members_as_percent_of_their_mean_size": 269.6}, "ωB97M-V on a cluster against r²SCAN+rVV10": {"on_each_member's_sign": {"agree": 2, "disagree": 0}, "on_each_pair's_order": {"agree": 1, "disagree": 0}, "mean_difference": -0.04, "mean_absolute_difference_as_percent_of_the_mean_size": 4.7, "mean_absolute_difference_in_changes_between_members_as_percent_of_their_mean_size": 34.8}}}, {"quantity": "the reaction energy, in eV", "methods_and_checks": ["Plane-wave PAW DFT on slabs in VASP 6.6.1, with no zero-point terms. A learned potential proposed the structures, r²SCAN+rVV10 converged them, and any other method is a single point on those. This sort of step missed our check against measurements. Against 4 measured apparent activation energies, of silanes with silica's OH and of water with Al–CH₃, with zero-point terms added, r²SCAN+rVV10 was off by 0.27 eV on average (31% of their mean size), and too low in 2. On the same structures the error was 0.26 eV (30%) in HSE06-D3(BJ), 0.28 eV (33%) in rev-vdW-DF2, 0.48 eV (56%) in RPBE. Of 5 differences over 0.3 eV between those cases, r²SCAN+rVV10 had the right sign in 3, and was off by 0.45 eV (55%) on average. One reference was measured in supercritical CO₂, and one is our slope through two measured rates. No barrier of a metal precursor, or on a nitride, was checked. As a rough test of energies, one molecule's ligand exchanges in r²SCAN+rVV10 released this share of a whole cycle's measured heat, which includes the film's condensation: 72% for Al₂O₃. These checks, and any counts of repeated searches, are from calculations in our DFT code, another code. On our DFT code's structures for 81 cases, VASP's barriers and energies differed from that code's by a mean 0.016 eV in r²SCAN+rVV10 (1.4% of their mean size), by 0.009 eV or less in HSE06-D3(BJ) and RPBE (under 1%), and by 0.031 eV in rev-vdW-DF2 (3%). In the 38 quickest of 64 cases that were repeated whole, r²SCAN+rVV10's values differed by a median 0.013 eV (1%). But three of those searches ended with another path or site, and had values up to fourfold, or 1.5 eV, apart. RPBE has no dispersion term, so can put a state that dispersion binds, as it does a large adsorbed molecule, far too high. The methods' agreement is therefore also counted without it. A value “on a cluster” is a hybrid's on the slab, corrected to the named method on a cluster that is cut from it, and so isn't independent of that hybrid's."], "members": [{"member": "Zr(NMe₂)₄", "note": "Its own record lists a doubt. It counts from a metastable form of the surface, which other members may not.", "r²SCAN+rVV10": -0.28, "HSE06-D3(BJ)": -0.37, "rev-vdW-DF2": -0.31, "RPBE": -1.09}, {"member": "ZrCp(NMe₂)₃", "r²SCAN+rVV10": -0.3, "HSE06-D3(BJ)": -0.34, "rev-vdW-DF2": -0.29, "RPBE": -0.87}], "agreement": {"margin": 0.03, "all methods but RPBE": {"on_each_member's_sign": {"agree": 2, "disagree": 0}, "on_each_pair's_order": {"agree": 0, "disagree": 0, "too_close_to_tell": 1}}, "all methods": {"on_each_member's_sign": {"agree": 2, "disagree": 0}, "on_each_pair's_order": {"agree": 0, "disagree": 0, "too_close_to_tell": 1}}, "HSE06-D3(BJ) against r²SCAN+rVV10": {"on_each_member's_sign": {"agree": 2, "disagree": 0}, "on_each_pair's_order": {"agree": 0, "disagree": 0, "too_close_to_tell": 1}, "mean_difference": -0.065, "mean_absolute_difference_as_percent_of_the_mean_size": 22.4, "mean_absolute_difference_in_changes_between_members_as_percent_of_their_mean_size": null}, "rev-vdW-DF2 against r²SCAN+rVV10": {"on_each_member's_sign": {"agree": 2, "disagree": 0}, "on_each_pair's_order": {"agree": 0, "disagree": 0, "too_close_to_tell": 1}, "mean_difference": -0.01, "mean_absolute_difference_as_percent_of_the_mean_size": 6.9, "mean_absolute_difference_in_changes_between_members_as_percent_of_their_mean_size": null}, "RPBE against r²SCAN+rVV10": {"on_each_member's_sign": {"agree": 2, "disagree": 0}, "on_each_pair's_order": {"agree": 0, "disagree": 0, "too_close_to_tell": 1}, "mean_difference": -0.69, "mean_absolute_difference_as_percent_of_the_mean_size": 237.9, "mean_absolute_difference_in_changes_between_members_as_percent_of_their_mean_size": null}}}]}